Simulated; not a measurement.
{"formula": "LiCrP2O7", "space_group": "P2_1", "property": "magnetic ground state among collinear orders", "method": {"name": "r²SCAN+U (U = 1 eV on Cr)", "program": "dft", "known_error": "On oxides and halides with a U in our tests, it told rightly whether a magnet has a net moment or is an antiferromagnet in 158 of 184, missed measured ordered moments by 0.3 μB on average, and gave an order to 10 of 11 that really have none. Its competing phases and elements may have used one too. Put on one zero, their energies agreed within 0.13 meV per atom in nine of ten, but about one magnetic run in fifty ended in another state."}, "notes": ["The moments are spins alone, and a site's is that within a sphere whose radius is about 0.4 of its atom's shortest bond.", "In our tests on oxides, the gap in r²SCAN with a U missed measured ones by 0.5 eV on average, and was about as often too wide as too narrow."], "caution": "Some of these results are doubtful; see the notes after them.", "structure": {"cell": {"a": 4.791, "b": 8.01, "c": 6.94, "beta": 108.9}, "sites": [["Li", "2a", 0.1782, 0, 0.1754], ["Cr", "2a", 0.2161, 0.3645, 0.2287], ["P", "2a", 0.2082, 0.0812, 0.5852], ["P", "2a", 0.4021, 0.6847, 0.0219], ["O", "2a", 0.0629, 0.5431, 0.3573], ["O", "2a", 0.1313, 0.1712, 0.3819], ["O", "2a", 0.1854, 0.8291, 0.9776], ["O", "2a", 0.2492, 0.5165, 0.0111], ["O", "2a", 0.3944, 0.9273, 0.5864], ["O", "2a", 0.3952, 0.183, 0.1067], ["O", "2a", 0.4022, 0.2159, 0.7463]], "relaxed_in": "r²SCAN+U (U = 1 eV on Cr)", "starting_structure": "a measured one from the Crystallography Open Database"}, "values": {"magnetic_order": "ferromagnetic", "kind_of_order_is_decided_in_this_method": false, "net_moment_μB_per_formula_unit": 3.0, "magnetisation_T": 0.28, "site_moments_μB": {"Cr": 2.43}, "list_of_orders": [{"order": "spins opposed in all of the Cr–Cr pairs at 4.79 Å, all at 5.11 Å, all at 5.57 Å and all at 6.94 Å", "energy_meV_per_magnetic_atom": -0.3}, {"order": "parallel spins", "energy_meV_per_magnetic_atom": 0}, {"order": "spins opposed in all of the Cr–Cr pairs at 4.79 Å, none at 5.11 Å, all at 5.57 Å and none at 6.94 Å", "energy_meV_per_magnetic_atom": 0.3}, {"order": "spins opposed in none of the Cr–Cr pairs at 4.79 Å, half at 5.11 Å, half at 5.57 Å and none at 6.94 Å", "energy_meV_per_magnetic_atom": 0.5}]}, "ground_state": {"method": "r²SCAN+U", "program": "dft", "energy_above_hull_meV_per_atom": 0}, "notes_on_the_results": {"notes": ["By their coarse meshes of k-points, the list's energies can be several meV off.", "The lowest orders that were compared lie within 1 meV per magnetic atom of each other, so in this method the crystal would order only below about 10 K, if at all, unless other pairs of spins couple more strongly.", "The magnetic order is undecided, since the lowest states are too close to rank with confidence. One of them has opposed spins and no net moment, and the values are for another.", "No state is clearly lower than this one, of those found from 14 collinear starts. The list's distances and energies, per Cr, are from rougher runs with fewer k-points, on the structure relaxed from parallel spins. With the full k-points, and relaxed only where that promised a gain, the best other state lies 0.3 meV per Cr lower. That is so slight that parallel spins are shown by convention. The gap depends on the order: in r²SCAN+U and on the same k-points, another state, with opposed spins and no net moment, has a gap that is 0.31 eV wider. In the rougher runs, an opposed order at +0.9 meV per Cr has a gap in r²SCAN+U that is 0.40 eV wider than parallel spins'. The list leaves out further states, from +0.5 up."]}}